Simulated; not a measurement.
{"series": "Binding of L, with a charge of −1, to give V(IV) with 2 × L, at a net charge of 0", "what_changes": "the ligand L", "about": "These values are gathered from the members' own records, and the series may have further members that aren't given here. A pair of members is compared in the methods that have both. The methods disagree on it if two put it in opposite orders, each by more than any stated margin, and it's otherwise too close to tell if one is within that margin. Signs are counted likewise. A percentage is null where the mean size is within the margin. Agreement between methods doesn't show that they're right.", "quantities": [{"quantity": "log₁₀ K of binding, with 12 outer waters", "methods_and_checks": ["Single points in def2-TZVPD and SMD water, with any CCSD(T) in a local approximation (DLPNO) and near its basis limit, on B3LYP-D4's structures and vibrations of the lowest forms that a learned potential proposed, at 25 °C. Any CCSD(T) has ωB97M-V's outer waters. All methods share their arrangements, which scatter by about 6 kJ/mol a solute, so small differences between members may be chance. Against 553 binding constants that were measured, or follow from measured constants, ωB97M-V's values with 12 outer waters were 2.5 powers of ten off on average (50% of their mean size), with a mean error of +1.8. The other methods' average misses were: PBE0-D3(BJ) 3.3, r²SCAN-D4 2.9, CCSD(T) 2.5 (on 131). Between like-charged cases that differ only in the ion or the ligand, the 2741 changes were off by 67% of their measured mean size, and 92% of the 1754 of a power of ten or more had the right sign. Within one oxidation state, the 2708 changes were off by 67% of their measured mean size, and 92% of the 1736 of a power of ten or more had the right sign. The check of ωB97M-V, whose marks were 2 powers of ten, 50% and 85%, was missed."], "members": [{"member": "chloride, as Cl⁻", "note": "[VOCl(H₂O)₄]⁺ + Cl⁻ ⇌ [VOCl₂(H₂O)₃] + H₂O.", "ωB97M-V": -2.2, "PBE0-D3(BJ)": -2.4, "r²SCAN-D4": -2.4}, {"member": "fluoride, as F⁻", "note": "[VOF(H₂O)₄]⁺ + F⁻ ⇌ [VOF₂(H₂O)₃] + H₂O.", "ωB97M-V": 2.7, "PBE0-D3(BJ)": 2.4, "r²SCAN-D4": 2.3}], "agreement": {"margin": 0.5, "all methods": {"on_each_member's_sign": {"agree": 2, "disagree": 0}, "on_each_pair's_order": {"agree": 1, "disagree": 0}}, "PBE0-D3(BJ) against ωB97M-V": {"on_each_member's_sign": {"agree": 2, "disagree": 0}, "on_each_pair's_order": {"agree": 1, "disagree": 0}, "mean_difference": -0.25, "mean_absolute_difference_as_percent_of_the_mean_size": 10.2, "mean_absolute_difference_in_changes_between_members_as_percent_of_their_mean_size": 2.0}, "r²SCAN-D4 against ωB97M-V": {"on_each_member's_sign": {"agree": 2, "disagree": 0}, "on_each_pair's_order": {"agree": 1, "disagree": 0}, "mean_difference": -0.3, "mean_absolute_difference_as_percent_of_the_mean_size": 12.2, "mean_absolute_difference_in_changes_between_members_as_percent_of_their_mean_size": 4.1}}}, {"quantity": "log₁₀ K of binding, with no outer waters", "methods_and_checks": ["Single points in def2-TZVPD and SMD water, with any CCSD(T) in a local approximation (DLPNO) and near its basis limit, on B3LYP-D4's structures and vibrations of the lowest forms that a learned potential proposed, at 25 °C. Each species' form was chosen by ωB97M-V, allowing for outer waters, and so needn't be its lowest without them, or in another method. Against 553 binding constants that were measured, or follow from measured constants, ωB97M-V's values with no outer waters were 9.3 powers of ten off on average (185% of their mean size), with a mean error of +9.3. The other methods' average misses were: PBE0-D3(BJ) 10.0, r²SCAN-D4 10.1, LC-ωPBE-D3(BJ) 10.4, CCSD(T) 9.1 (on 188). Between like-charged cases that differ only in the ion or the ligand, the 2741 changes were off by 121% of their measured mean size, and 93% of the 1754 of a power of ten or more had the right sign. Within one oxidation state, the 2708 changes were off by 120% of their measured mean size, and 93% of the 1736 of a power of ten or more had the right sign. The check of ωB97M-V, whose marks were 2 powers of ten, 50% and 85%, was missed."], "members": [{"member": "chloride, as Cl⁻", "note": "[VOCl(H₂O)₄]⁺ + Cl⁻ ⇌ [VOCl₂(H₂O)₃] + H₂O.", "ωB97M-V": 7.7, "PBE0-D3(BJ)": 8.5, "r²SCAN-D4": 8.6, "LC-ωPBE-D3(BJ)": 8.3}, {"member": "fluoride, as F⁻", "note": "[VOF(H₂O)₄]⁺ + F⁻ ⇌ [VOF₂(H₂O)₃] + H₂O.", "ωB97M-V": 18.8, "PBE0-D3(BJ)": 18.9, "r²SCAN-D4": 20.3, "LC-ωPBE-D3(BJ)": 17.9}], "agreement": {"margin": 0.5, "all methods": {"on_each_member's_sign": {"agree": 2, "disagree": 0}, "on_each_pair's_order": {"agree": 1, "disagree": 0}}, "PBE0-D3(BJ) against ωB97M-V": {"on_each_member's_sign": {"agree": 2, "disagree": 0}, "on_each_pair's_order": {"agree": 1, "disagree": 0}, "mean_difference": 0.45, "mean_absolute_difference_as_percent_of_the_mean_size": 3.4, "mean_absolute_difference_in_changes_between_members_as_percent_of_their_mean_size": 6.3}, "r²SCAN-D4 against ωB97M-V": {"on_each_member's_sign": {"agree": 2, "disagree": 0}, "on_each_pair's_order": {"agree": 1, "disagree": 0}, "mean_difference": 1.2, "mean_absolute_difference_as_percent_of_the_mean_size": 9.1, "mean_absolute_difference_in_changes_between_members_as_percent_of_their_mean_size": 5.4}, "LC-ωPBE-D3(BJ) against ωB97M-V": {"on_each_member's_sign": {"agree": 2, "disagree": 0}, "on_each_pair's_order": {"agree": 1, "disagree": 0}, "mean_difference": -0.15, "mean_absolute_difference_as_percent_of_the_mean_size": 5.7, "mean_absolute_difference_in_changes_between_members_as_percent_of_their_mean_size": 13.5}}}, {"quantity": "the product's shortest bond from the centre to that ligand, in Å", "methods_and_checks": ["B3LYP-D4 in C-PCM water, with no outer waters. Each species' form was chosen by ωB97M-V, allowing for outer waters, and so needn't be its lowest without them, or in another method."], "members": [{"member": "chloride, as Cl⁻", "note": "In [VOCl₂(H₂O)₃].", "B3LYP-D4": 2.364}, {"member": "fluoride, as F⁻", "note": "In [VOF₂(H₂O)₃].", "B3LYP-D4": 1.881}]}]}